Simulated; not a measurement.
{"formula": "Rb3NaBe2F8", "space_group": "P-3m1", "property": "spin–orbit splittings at the band edges", "method": {"name": "r²SCAN with spin–orbit coupling", "program": "dft", "known_error": "In our tests on 11 semiconductors with no atom heavier than tellurium, r²SCAN's split-off energies were typically 5% under the measured ones (in Carrier and Wei, arXiv:cond-mat/0403409), while its gaps are usually too narrow, and its spin splittings have had only one test against measurement (Sakano et al., arXiv:1205.3005)."}, "notes": ["The bands, and so the gap, were made self-consistent with spin–orbit coupling, with no atom moved.", "The crystal has an inversion, which with time reversal keeps every level twofold, so no band's spins are split.", "The remaining notes are on the crystal's structure and ground state.", "The gap of a halide in r²SCAN is typically 25 to 35% too narrow, by our tests."], "structure": {"cell": {"a": 5.722, "c": 7.452}, "sites": [["Rb", "1a", 0, 0, 0], ["Rb", "2d", "1/3", "2/3", 0.3232], ["Na", "1b", 0, 0, 0.5], ["Be", "2d", "1/3", "2/3", 0.7585], ["F", "2d", "1/3", "2/3", 0.9617], ["F", "6i", 0.1857, 0.8143, 0.6816]], "relaxed_in": "r²SCAN", "starting_structure": "a measured one from the Crystallography Open Database"}, "values": {"r²SCAN_gap_without_the_coupling_eV": 7.77, "r²SCAN_gap_with_the_coupling_eV": 7.77, "valence_top_at": "K", "conduction_bottom_at": "Γ", "valence_spin_splitting_meV": 0, "valence_spin_splitting_coefficient_α_eV_Å": 0, "conduction_spin_splitting_meV": 0, "conduction_spin_splitting_coefficient_α_eV_Å": 0}, "ground_state": {"method": "r²SCAN", "program": "dft", "energy_above_hull_meV_per_atom": 0, "magnetic_order": "none"}, "notes_on_the_results": {"notes": ["Without the coupling, neither edge is a threefold level that lies clear of the other bands, so no split-off energy is given."]}, "run_times": {"this_property": ["r²SCAN+SOC single point with band energies (14 atoms, 48 k-points, with a search for the band edges over many further k-points): 7 s on 16 vCPUs (AMD EPYC)."]}}